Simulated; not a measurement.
{"step": "CN* → C* + N*", "face": "IrAl(110)", "about": "Part of a network of reactions for the thermal atomic layer deposition of IrAl on itself. The slab was cut from the crystal at rev-vdW-DF2's lattice (a = 3.006 Å), and is 6.5 Å thick, with its lowest 50% of atoms held and Al and Ir outermost. In rev-vdW-DF2 it had the lowest surface energy, by only 1 to 3%, of 8 endings of 5 low-index faces that aren't polar, each in its smallest cell, at chemical potentials midway between those of the film's equilibria with its two neighbouring solids. In rev-vdW-DF2's tests of this slab with Cl, CO and an adatom, a finer k-mesh than the energies' moved an energy of adsorption by up to 0.04 eV (2.2%), a wider cell (where the site was the same) by 0.02 eV (1.0%), and more held layers by 0.08 eV (4.1%), where the percentages are of those energies' mean size.", "method": "Plane-wave PAW DFT in our DFT code. rev-vdW-DF2 made the structures and vibrations, from starts that learned potentials proposed, and r²SCAN+rVV10, optB88-vdW and RPBE are single points on those structures. optB88-vdW is close kin to rev-vdW-DF2, so their agreement shows little, and RPBE has no dispersion, so it binds large fragments too weakly. A star marks what is adsorbed. Each fragment is alone in its cell on a clean face, where a film that grows is crowded and rough. Energies are electronic, with no zero-point energy unless they say so. The slab is Al32Ir32, with its lowest 32 atoms held, in a cell of 1.02 nm² by 22.5 Å, with a dipole correction. Its k-mesh is 2×2 shifted for structures and 3×3 for energies, which are extrapolated from a Gaussian smearing of 0.2 eV. Each energy had a search for lower electronic states. rev-vdW-DF2's also tested for a magnet, and the other methods have spin only where it found one. Wavenumbers are with the slab held still, so by the reduced mass the stretch of a bond to one of its atoms is too low, by up to about half where that atom is much the lighter. Reactants and products are each at their lowest found, and apart, from runs that aren't among those timed here. Atoms count as bonded within 1.22 times the sum of their covalent radii plus 0.1 Å, and hollows of different stacking aren't told apart.", "search": "The learned potential PET-MAD began 18 scans and 40 guesses with the bonds half made, and refined the lowest, which it also tried at 24 other places. Another learned potential climbed from 32 copies of the lowest tops. DFT tried 1 of the lowest paths, and a lower one may exist. Moves between sites and conformers are taken to be faster than the step. One calculator jumped between all these structures, which is the likely cause of any warning on its trajectory's energy.", "known_errors": ["Against 15 barriers of small molecules on Ru, Rh, Ir and NiAl, derived from measurements (three are those of functionals that match molecular beams, one of them RPBE), the mean absolute error was 0.41 eV (46% of the mean size) in rev-vdW-DF2, 0.50 (55%) in r²SCAN+rVV10, 0.35 (39%) in optB88-vdW and 0.16 (18%) in RPBE. On average rev-vdW-DF2 put the 7 from the gas 0.56 eV (77%) too low, the 5 splittings on the surface 0.29 eV (31%) too low and the 3 recombinations 0.28 eV (22%) too high. In rev-vdW-DF2, 29 differences between them of over 0.2 eV (0.87 on average) were 58% off, and 86% had the right sign. So rev-vdW-DF2 missed our pass mark (0.2 eV and 25%, with differences under 50% off and 85% right in sign). RPBE met it. Trends between faces are barely tested. No measured case had a halogen, a precursor or a large ligand, or was on Mo or a silicide.", "A random 162 steps were searched again on PET-MAD alone, about three times as hard and from another seed. In rev-vdW-DF2 its top was over 0.1 eV lower (about 14% of a typical barrier) in 24, and that much higher in 11. Only 10 of the lower ones were converged saddles that lead to the products, and those were at most 0.5 eV lower.", "As a test of the program alone, VASP made r²SCAN+rVV10 single points on the same structures for 1099 steps of smaller fragments without spin. Its barriers differed from our DFT code's by a mean 0.004 eV (0.6% of their mean size), and by at most 0.03."], "outcome": "The top is a saddle that was converged on DFT's forces, with a negative curvature along its mode. DFT relaxations from its two sides gave the structures before and after it. Those could stop at 0.05 eV/Å, so either may be a shelf and no true minimum.", "top_above_the_reactants_eV": {"rev-vdW-DF2": 2.47, "r²SCAN+rVV10": 2.61, "optB88-vdW": 2.52, "RPBE": 2.69, "range": "0.22 eV, 9% of their mean size (0.14 eV without RPBE)"}, "reaction_energy_eV": {"rev-vdW-DF2": 1.18, "r²SCAN+rVV10": 1.12, "optB88-vdW": 1.17, "RPBE": 1.66, "range": "0.54 eV, 42% of their mean size (0.06 eV without RPBE)", "signs": "agree"}, "rates": {"about": "By transition-state theory, at kT/h over the highest in free energy of the top and the two sides, with no tunnelling, diffusion or count of equivalent paths. Where two fragments meet, a constant is per site, and is to be multiplied by both coverages. The adsorbate's atoms vibrate harmonically on a rigid slab, with imaginary modes and those under 50 cm⁻¹ raised to that, which understates the entropy of what is loosely bound.", "°C": [200, 300, 400], "forward": {"rev-vdW-DF2_zero_point_change_to_the_top_eV": -0.07, "rev-vdW-DF2_prefactor_over_the_top_at_300_°C_per_s": "2.3e+12", "log10_rate_constant_per_s": {"rev-vdW-DF2": [-13.2, -8.7, -5.6], "r²SCAN+rVV10": [-14.7, -9.9, -6.6], "optB88-vdW": [-13.7, -9.2, -5.9], "RPBE": [-15.5, -10.6, -7.2], "range": [2.3, 1.9, 1.6], "range_without_RPBE": [1.5, 1.2, 1.0]}}, "backward": {"rev-vdW-DF2_zero_point_change_to_the_top_eV": -0.03, "rev-vdW-DF2_prefactor_over_the_top_at_300_°C_per_s": "6.6e+12", "log10_rate_constant_per_s": {"rev-vdW-DF2": [-0.7, 1.7, 3.4], "r²SCAN+rVV10": [-2.7, 0.1, 2.0], "optB88-vdW": [-1.3, 1.2, 3.0], "RPBE": [2.2, 4.1, 5.4], "range": [4.9, 4.0, 3.4], "range_without_RPBE": [2.0, 1.6, 1.4]}}}, "in_rev-vdW-DF2": {"apart": {"CN*": "C to 1 Al and 1 Ir; N to 1 Al", "C*": "C to 2 Al and 2 Ir", "N*": "N to 2 Al and 2 Ir"}, "along_the_path": {"before": {"eV_against_the_top_on_the_structures_mesh": -2.49, "parting_C1–N2_Å": 1.22, "bonded": "C to 1 Al and 1 Ir; N to 1 Al"}, "top": {"eV_against_the_top_on_the_structures_mesh": 0.0, "parting_C1–N2_Å": 2.03, "bonded": "C to 1 Al and 2 Ir; N to 2 Al and 1 Ir"}, "after": {"eV_against_the_top_on_the_structures_mesh": -0.93, "parting_C1–N2_Å": 3.08, "bonded": "C to 1 Al and 2 Ir; N to 2 Al and 2 Ir"}}, "at_the_top": {"bonds_to_the_slab_Å": {"C1–Ir(s)": [1.91, 1.96], "C1–Al(s)": [2.43], "N2–Al(s)": [1.87, 1.92], "N2–Ir(s)": [2.23]}, "bader_charge_e": -1.9, "bader_charges_e": {"C1": -0.41, "N2": -1.48}, "work_function_eV": {"clean": 5.22, "with_it": 5.32}, "d_band_centre_of_the_bonded_atoms_when_clean_eV": -1.69, "largest_move_of_a_slab_atom_Å": 0.26, "wavenumbers_cm-1": "396i 267 376 511 546 574", "structure_Å": "C1 0.00 0.00 1.09; N2 -2.02 -0.16 1.06; Al(s) -1.71 1.39 0.07; Ir(s) -0.61 -1.34 -0.21; Ir(s) 0.97 1.10 -0.13; Al(s) -3.32 -1.30 0.23"}}, "run_times": ["a search for a fragment's poses with the learned potential PET-MAD (66 atoms): 108 s on 16 vCPUs (Intel Xeon).", "a search for a step's saddles with the learned potential PET-MAD (66 atoms): 252 s on 16 vCPUs (Intel Xeon).", "rev-vdW-DF2 search for a saddle and its ends in our DFT code, with the learned potential PET-MAD choosing the steps (66 atoms): 921 s on 16 vCPUs (Intel Xeon).", "rev-vdW-DF2 relaxation of a slab in our DFT code (64 atoms): 18 s on 16 vCPUs (AMD EPYC).", "rev-vdW-DF2 single point on a slab in our DFT code, with a search for lower electronic states, 3 runs (64 to 66 atoms): 18 to 212 s each on 16 vCPUs (AMD EPYC, Intel Xeon).", "r²SCAN+rVV10 single point on a slab in our DFT code, with a search for lower electronic states, 2 runs (64 to 66 atoms): 67 to 109 s each on 16 vCPUs (AMD EPYC, Intel Xeon).", "optB88-vdW single point on a slab in our DFT code, with a search for lower electronic states, 2 runs (64 to 66 atoms): 24 to 32 s each on 16 vCPUs (AMD EPYC).", "RPBE single point on a slab in our DFT code, with a search for lower electronic states, 2 runs (64 to 66 atoms): 18 to 105 s each on 16 vCPUs (AMD EPYC, Intel Xeon).", "searches for saddles and their ends with a learned potential, and not DFT (66 atoms): 17 s on one shared H100.", "rev-vdW-DF2 force constants of an adsorbate by finite differences in our DFT code (66 atoms): 177 s on 16 vCPUs (AMD EPYC)."]}